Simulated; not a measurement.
{"property": "XPS core-level shifts at a defect", "host": "monoclinic HfO₂", "formula": "HfO2", "space_group": "P2_1/c", "defect": "Lu on a site of Hf next to S on a site of O", "symbol": "Lu_Hf–S_O(+1)", "charge": 1, "series": ["Core-level shifts of S in monoclinic HfO₂", "Core-level shifts of Lu in monoclinic HfO₂", "Core-level shifts of the host's atoms around a guest on a site of Hf next to S on a site of O in monoclinic HfO₂"], "method": "Every value is calculated by DFT, and not measured, in the plane-wave PAW program VASP 6.6.1. The cell has 144 sites, on a lattice from r²SCAN in our DFT code, with one mean-value k-point, a cutoff of 410 eV, a finer grid for the density than usual and the PAW files Hf_sv_GW, Lu, O and S_GW. The start is the lowest state of this charge in an earlier search of many sites, shapes and spins, in r²SCAN and HSE06. Its relaxation is in the meta-GGA r²SCAN, as a closed shell. That state's bonds, charges and core levels are used to choose at most three atoms, within 5.5 Å of the defect. On that structure, r²SCAN, the screened hybrid HSE06 and the GGA PBEsol give each one's binding energy as the difference of two total energies (ΔSCF), without and with a whole core hole. Its electron leaves the cell, the valence electrons relax, and the atoms and the other core electrons are held. The hole has no spin, and there is no spin–orbit coupling. Such an energy holds a constant of the PAW file, so only its shift is given, from a reference in the same supercell. Our own code aligns each cell with the perfect one by its far atoms' core levels, and takes out the potential of a charged defect's images, as Kumagai and Oba's point charges (Phys. Rev. B 89, 195205) in the crystal's calculated static permittivity. Bader charges are from critic2, with the smooth valence density summed in the whole density's basins, so they can differ from all-electron ones. The warm-ups start from neutral atoms' density, which in a charged cell draws a harmless warning from VASP's mixer (BRMIX).", "definitions": "A positive shift is to a higher binding energy. It's that between two peaks of one sample, with one Fermi level, in the limit of few defects. A defect that moves the Fermi level also moves all the peaks together, which isn't counted. A charged defect's own potential is counted, with no screening by free carriers or by a nearby defect of the other sign. The initial-state part is from the Kohn–Sham core level in the ground state, and the screening part is the rest, which is negative where the electrons screen the hole better than at the reference. The final state is the one that an SCF with a closed shell reached, and there are no satellites, widths or intensities. Few atoms lie beside a dilute defect, so a shift doesn't show that its peak could be seen. A small v is a vacancy.", "lab_check": "This method missed its lab check, whose mark was a mean miss of 25%. On 36 shifts of a host's atom with one or two known bonds changed, r²SCAN's mean miss was 0.63 eV, or 56% of the measured shifts' mean size (59% in HSE06 and 52% in PBEsol). Of the 34 that were measured at 0.3 eV or more, it gave 33 the right sign and 1 almost no shift, but it gave the smaller shift of Si–H in silicon the wrong sign. All are lines of O, C, Si, Ge or As, so no metal's line was checked, and none was measured at a lone defect in a bulk crystal. They are of the same bond at a surface, at an interface or in a film, where its strain, screening and charge differ. Our shift was too large in 13 of the 14 where our defect was charged (mostly O–H), and too small in 15 of the 22 where it was neutral. On 6 shifts between two forms of a guest, mostly in heavily doped or implanted samples, r²SCAN's mean miss was 2.55 eV (89%), with every sign right. Most of that miss is from two shifts in SiO₂ between forms of opposite charge, which it made about 2.5 times too large.", "known_error": "In our tests in r²SCAN, a cell about twice as large moved 35 shifts at 16 charged defects by a mean 0.02 eV (1.5% of their mean size) and at most 0.08, and 12 shifts at 6 neutral ones by a mean 0.04 eV (6%) and at most 0.15, at a deep defect in silicon. A cutoff of 600 eV with harder PAW files for the light elements moved 20 shifts by a mean 0.01 eV (0.7%). Like atoms' core levels in the perfect cells differ by up to 0.04 eV, and mostly by under 0.01, so a shift of under 0.1 eV means little. Searching 61 defects again, with three times the random moves, found a lower state at 7 of their 183 stable charges (4%).", "notes": ["In our tests on a few gas molecules, the frozen core of this PAW file for S made S 2p shifts about 6% larger than all-electron ΔSCF's in PySCF."], "lines": [{"line": "S 2p", "atom": "S1", "which": "the defect's own S", "neighbours_in_r²SCAN": "1 O at 1.72 Å, 3 Hf at 2.51 to 2.67 Å and 1 Lu at 2.69 Å", "Bader_charge_in_r²SCAN_e": -0.15, "against": "the line of S_O(0) in the same crystal", "shift_eV": {"r²SCAN": 2.86, "HSE06": 2.99, "PBEsol": 2.7}, "agreement_between_methods": "The three methods agree on the sign. They span 0.29 eV, or 10% of their mean size.", "parts_in_r²SCAN_eV": {"initial_state": 2.8, "screening": 0.06}, "alignment_and_images_included_in_r²SCAN_eV": 0.13, "reference_sites_in_r²SCAN": [{"neighbours": "5 Hf at 2.37 to 3.18 Å and 8 O at 2.68 to 3.00 Å", "Bader_charge_e": -1.12}]}, {"line": "Lu 4d", "atom": "Lu2", "which": "the defect's own Lu", "neighbours_in_r²SCAN": "6 O at 2.09 to 2.28 Å and 1 S at 2.69 Å", "Bader_charge_in_r²SCAN_e": 2.17, "against": "the line of Lu_Hf(-1) in the same crystal", "shift_eV": {"r²SCAN": 0.87, "HSE06": 0.9, "PBEsol": 0.81}, "agreement_between_methods": "The three methods agree on the sign. They span 0.09 eV, or 10% of their mean size.", "parts_in_r²SCAN_eV": {"initial_state": 0.99, "screening": -0.12}, "alignment_and_images_included_in_r²SCAN_eV": 0.46, "reference_sites_in_r²SCAN": [{"neighbours": "7 O at 2.14 to 2.33 Å", "Bader_charge_e": 2.2}]}, {"line": "O 1s", "atom": "O3", "which": "the O whose bonds the defect changes most, or one of several such, which is on or near a site of its own, 1.7 Å from the nearest part of the defect", "neighbours_in_r²SCAN": "1 S at 1.72 Å, 2 Hf at 2.14 to 2.49 Å and 1 Lu at 2.21 Å", "Bader_charge_in_r²SCAN_e": -1.19, "against": "the line of O on the same kind of site in the perfect crystal", "shift_eV": {"r²SCAN": 2.07, "HSE06": 2.13, "PBEsol": 1.91}, "shift_from_the_mean_line_of_all_its_sites_eV": {"r²SCAN": 1.83, "HSE06": 1.88, "PBEsol": 1.67}, "agreement_between_methods": "The three methods agree on the sign. They span 0.22 eV, or 11% of their mean size.", "parts_in_r²SCAN_eV": {"initial_state": 2.24, "screening": -0.17}, "alignment_and_images_included_in_r²SCAN_eV": 0.2, "reference_sites_in_r²SCAN": [{"share": 0.5, "neighbours": "4 Hf at 2.14 to 2.25 Å", "Bader_charge_e": -1.36, "shift_from_the_mean_eV": 0.24}, {"is_this_atom's": true, "share": 0.5, "neighbours": "3 Hf at 2.04 to 2.14 Å", "Bader_charge_e": -1.3, "shift_from_the_mean_eV": -0.24}]}], "structure_in_r²SCAN": {"shape": "One S lies between the sites, with 1 O at 1.72 Å, 3 Hf at 2.51 to 2.67 Å and 1 Lu at 2.69 Å. One Lu lies on a 7-fold site of Hf, with 6 O at 2.09 to 2.28 Å and 1 S at 2.69 Å. A 3-fold site of O is empty, 1.30 Å from the S and 2.31 Å from the Lu. Those two atoms are 2.69 Å apart. The empty site of O is of kind 2 of 2, which has 3 Hf at 2.04 to 2.14 Å in the perfect crystal.", "largest_force_eV_per_Å": 0.04, "triplet_above_the_closed_shell_at_this_structure_and_k_point_eV": 2.98, "nearest_and_most_shifted_atoms": {"columns": "atom, x, y and z (Å from the defect's middle), Bader charge (e), and initial-state shift (eV; Hf 4f, Lu 4d, O 1s and S 2p) from its own site in the perfect crystal, or for one of the defect's own atoms from its reference", "rows": ["S1 0.669 0.943 0.233 -0.15 +2.80", "Lu2 -0.768 -0.900 -1.097 +2.17 +0.99", "O3 0.627 0.768 -1.474 -1.19 +2.24", "O4 -1.389 -2.286 -2.538 -1.35 +0.14", "O5 1.134 -1.828 -0.667 -1.31 +0.12", "O6 -1.795 -2.310 0.199 -1.36 +0.20", "Hf7 1.995 -1.210 1.104 +2.57 +0.27", "O8 -1.747 0.371 -2.698 -1.37 +0.18", "O9 -2.212 0.446 0.051 -1.38 +0.21", "Hf10 -1.285 1.613 1.651 +2.58 +0.19", "O11 -0.255 0.651 3.221 -1.31 +0.44", "O12 0.502 2.735 2.000 -1.28 +0.16", "O13 3.137 0.403 -0.129 -1.33 +0.01", "Hf14 2.399 1.961 -1.450 +2.62 +0.24", "O15 0.604 -2.486 1.873 -1.31 +0.33", "O16 1.132 3.489 -0.804 -1.29 +0.10", "Hf17 -0.253 1.519 -3.682 +2.66 +0.43", "O18 2.993 -2.185 2.759 -1.35 +0.31", "O19 3.487 -2.273 0.157 -1.33 +0.33", "O20 -2.211 3.040 2.813 -1.34 +0.51", "O21 3.872 3.048 -2.454 -1.35 +0.33"]}, "references": {"Lu_Hf(-1)": "One Lu lies on a 7-fold site of Hf, with 7 O at 2.14 to 2.33 Å.", "S_O(0)": "One S lies 0.70 Å from a 3-fold site of O, with 4 Hf at 2.37 to 3.05 Å and 8 O at 2.68 to 3.00 Å. The site of O that holds S is of kind 2 of 2, which has 3 Hf at 2.04 to 2.14 Å in the perfect crystal."}, "primitive_cell_Å": ["5.1136 0.0000 -0.0068", "0.0000 5.1816 0.0000", "-0.8647 0.0000 5.2237"], "supercell_matrix": [[-1, 2, -1], [1, 2, 1], [2, -1, -1]], "nearest_image_Å": 12.4}, "run_times": ["r²SCAN relaxation in VASP, with core levels and a triplet's single point, 3 runs (144 atoms): 1,051 to 1,755 s each on 16 vCPUs (AMD EPYC).", "r²SCAN relaxation of the perfect cell in VASP, with core levels (144 atoms): 401 s on 16 vCPUs (AMD EPYC).", "r²SCAN single point in VASP, and its Bader charges in critic2, 4 runs (144 atoms): 358 to 600 s each on 16 vCPUs (AMD EPYC, Intel Xeon).", "r²SCAN single points without a core hole and with each, in VASP, from a semilocal warm-up, 4 runs (144 atoms): 464 to 1,344 s each on 16 vCPUs (AMD EPYC).", "HSE06 single point without a core hole, in VASP, from a semilocal warm-up, 4 runs (144 atoms): 1,479 to 1,773 s each on 16 vCPUs (AMD EPYC).", "HSE06 single point with a core hole, in VASP, from a semilocal warm-up, 7 runs (144 atoms): 1,078 to 2,141 s each on 16 vCPUs (AMD EPYC, Intel Xeon).", "PBEsol single points without a core hole and with each, in VASP, from a semilocal warm-up, 4 runs (144 atoms): 318 to 1,022 s each on 16 vCPUs (AMD EPYC).", "PBEsol single point without a core hole, in VASP, from a semilocal warm-up (144 atoms): 178 s on 16 vCPUs (AMD EPYC)."]}